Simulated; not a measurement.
{"property": "XPS core-level shifts at a defect", "host": "bixbyite In₂O₃", "formula": "In2O3", "space_group": "Ia-3", "defect": "a vacancy of O", "symbol": "v_O(+2)", "charge": 2, "series": ["Core-level shifts of the host's atoms around native defects in bixbyite In₂O₃"], "method": "Every value is calculated by DFT, and not measured, in the plane-wave PAW program VASP 6.6.1. The cell has 160 sites, on a lattice from r²SCAN in our DFT code, with one mean-value k-point, a cutoff of 410 eV and the PAW files In_d and O. The start is the lowest state of this charge in an earlier search of many sites, shapes and spins, in r²SCAN and HSE06. Its relaxation is in the meta-GGA r²SCAN, as a closed shell. That state's bonds, charges and core levels are used to choose at most three atoms, within 5.5 Å of the defect. On that structure, r²SCAN, the screened hybrid HSE06 and the GGA PBEsol give each one's binding energy as the difference of two total energies (ΔSCF), without and with a whole core hole. Its electron leaves the cell, the valence electrons relax, and the atoms and the other core electrons are held. The hole has no spin, and there is no spin–orbit coupling. Such an energy holds a constant of the PAW file, so only its shift is given, from a reference in the same supercell. Our own code aligns each cell with the perfect one by its far atoms' core levels, and takes out the potential of a charged defect's images, as Kumagai and Oba's point charges (Phys. Rev. B 89, 195205) in the crystal's calculated static permittivity. Bader charges are from critic2, with the smooth valence density summed in the whole density's basins, so they can differ from all-electron ones. The warm-ups start from neutral atoms' density, which in a charged cell draws a harmless warning from VASP's mixer (BRMIX).", "definitions": "A positive shift is to a higher binding energy. It's that between two peaks of one sample, with one Fermi level, in the limit of few defects. A defect that moves the Fermi level also moves all the peaks together, which isn't counted. A charged defect's own potential is counted, with no screening by free carriers or by a nearby defect of the other sign. The initial-state part is from the Kohn–Sham core level in the ground state, and the screening part is the rest, which is negative where the electrons screen the hole better than at the reference. The final state is the one that an SCF with a closed shell reached, and there are no satellites, widths or intensities. Few atoms lie beside a dilute defect, so a shift doesn't show that its peak could be seen. A small v is a vacancy.", "lab_check": "This method missed its lab check, whose mark was a mean miss of 25%. On 36 shifts of a host's atom with one or two known bonds changed, r²SCAN's mean miss was 0.63 eV, or 56% of the measured shifts' mean size (59% in HSE06 and 52% in PBEsol). Of the 34 that were measured at 0.3 eV or more, it gave 33 the right sign and 1 almost no shift, but it gave the smaller shift of Si–H in silicon the wrong sign. All are lines of O, C, Si, Ge or As, so no metal's line was checked, and none was measured at a lone defect in a bulk crystal. They are of the same bond at a surface, at an interface or in a film, where its strain, screening and charge differ. Our shift was too large in 13 of the 14 where our defect was charged (mostly O–H), and too small in 15 of the 22 where it was neutral. On 6 shifts between two forms of a guest, mostly in heavily doped or implanted samples, r²SCAN's mean miss was 2.55 eV (89%), with every sign right. Most of that miss is from two shifts in SiO₂ between forms of opposite charge, which it made about 2.5 times too large.", "known_error": "In our tests in r²SCAN, a cell about twice as large moved 35 shifts at 16 charged defects by a mean 0.02 eV (1.5% of their mean size) and at most 0.08, and 12 shifts at 6 neutral ones by a mean 0.04 eV (6%) and at most 0.15, at a deep defect in silicon. A cutoff of 600 eV with harder PAW files for the light elements moved 20 shifts by a mean 0.01 eV (0.7%). Like atoms' core levels in the perfect cells differ by up to 0.04 eV, and mostly by under 0.01, so a shift of under 0.1 eV means little. Searching 61 defects again, with three times the random moves, found a lower state at 7 of their 183 stable charges (4%).", "lines": [{"line": "In 3d", "atom": "In3", "which": "the In whose bonds the defect changes most, or one of several such, which is on or near a site of its own, 2.4 Å from the nearest part of the defect", "neighbours_in_r²SCAN": "5 O at 2.09 to 2.15 Å", "Bader_charge_in_r²SCAN_e": 1.86, "against": "the line of In on the same kind of site in the perfect crystal", "shift_eV": {"r²SCAN": 1.1, "HSE06": 1.16, "PBEsol": 1.05}, "shift_from_the_mean_line_of_all_its_sites_eV": {"r²SCAN": 1.06, "HSE06": 1.12, "PBEsol": 1.02}, "agreement_between_methods": "The three methods agree on the sign. They span 0.11 eV, or 10% of their mean size.", "parts_in_r²SCAN_eV": {"initial_state": 1.17, "screening": -0.07}, "alignment_and_images_included_in_r²SCAN_eV": 0.54, "reference_sites_in_r²SCAN": [{"is_this_atom's": true, "share": 0.25, "neighbours": "6 O at 2.18 Å", "Bader_charge_e": 1.94, "shift_from_the_mean_eV": -0.04}, {"share": 0.75, "neighbours": "6 O at 2.13 to 2.23 Å", "Bader_charge_e": 1.93, "shift_from_the_mean_eV": 0.01}]}, {"line": "O 1s", "atom": "O9", "which": "the O whose bonds the defect changes most, or one of several such, which is on or near a site of its own, 2.8 Å from the nearest part of the defect", "neighbours_in_r²SCAN": "4 In at 2.06 to 2.43 Å", "Bader_charge_in_r²SCAN_e": -1.28, "against": "the line of O in the perfect crystal", "shift_eV": {"r²SCAN": 0.86, "HSE06": 0.88, "PBEsol": 0.8}, "agreement_between_methods": "The three methods agree on the sign. They span 0.08 eV, or 9% of their mean size.", "parts_in_r²SCAN_eV": {"initial_state": 0.99, "screening": -0.13}, "alignment_and_images_included_in_r²SCAN_eV": 0.53, "reference_sites_in_r²SCAN": [{"neighbours": "4 In at 2.13 to 2.23 Å", "Bader_charge_e": -1.29}]}, {"line": "O 1s", "atom": "O5", "which": "of the O at and around the defect, the one with the largest initial-state shift, which is on or near a site of its own, 2.6 Å from the nearest part of the defect", "neighbours_in_r²SCAN": "4 In at 2.13 to 2.33 Å", "Bader_charge_in_r²SCAN_e": -1.26, "against": "the line of O in the perfect crystal", "shift_eV": {"r²SCAN": 1.13, "HSE06": 1.18, "PBEsol": 1.07}, "agreement_between_methods": "The three methods agree on the sign. They span 0.11 eV, or 10% of their mean size.", "parts_in_r²SCAN_eV": {"initial_state": 1.29, "screening": -0.16}, "alignment_and_images_included_in_r²SCAN_eV": 0.53, "reference_sites_in_r²SCAN": [{"neighbours": "4 In at 2.13 to 2.23 Å", "Bader_charge_e": -1.29}]}], "structure_in_r²SCAN": {"shape": "A 4-fold site of O is empty.", "largest_force_eV_per_Å": 0.03, "triplet_above_the_closed_shell_at_this_structure_and_k_point_eV": 2.13, "nearest_and_most_shifted_atoms": {"columns": "atom, x, y and z (Å from the defect's middle), Bader charge (e), and initial-state shift (eV; In 3d and O 1s) from its own site in the perfect crystal, or for one of the defect's own atoms from its reference", "rows": ["In1 -1.206 1.681 1.040 +1.84 +1.14", "In2 1.547 1.235 -1.325 +1.87 +0.98", "In3 1.574 -1.480 1.015 +1.86 +1.17", "In4 -0.876 -1.510 -1.762 +1.86 +1.05", "O5 0.061 2.510 -0.458 -1.26 +1.29", "O6 0.393 0.029 -2.597 -1.27 +1.14", "O7 0.439 -2.594 -0.406 -1.27 +1.17", "O8 2.658 -0.368 -0.442 -1.26 +1.12", "O9 -2.079 -0.024 1.807 -1.28 +0.99", "O10 0.447 2.296 2.296 -1.27 +0.79", "O11 2.360 0.064 2.287 -1.27 +0.77", "O12 -2.306 -2.317 -0.474 -1.27 +0.79", "O13 0.129 -2.308 2.362 -1.27 +0.76", "O14 -2.718 2.337 -0.367 -1.28 +0.69", "O15 -2.345 -0.374 -2.712 -1.27 +0.71", "O16 2.867 2.398 -0.029 -1.27 +0.76"]}, "primitive_cell_Å": ["5.0785 5.0785 5.0785", "5.0785 -5.0785 -5.0785", "-5.0785 5.0785 -5.0785"], "supercell_matrix": [[-1, 1, 0], [-1, -1, -2], [-1, -2, -1]], "nearest_image_Å": 14.4}, "run_times": ["r²SCAN relaxation in VASP, with core levels and a triplet's single point (159 atoms): 1,259 s on 16 vCPUs (AMD EPYC).", "r²SCAN relaxation of the perfect cell in VASP, with core levels and Bader charges (160 atoms): 545 s on 16 vCPUs (AMD EPYC).", "r²SCAN single point in VASP, and its Bader charges in critic2, 2 runs (159 to 160 atoms): 609 to 965 s each on 16 vCPUs (AMD EPYC).", "r²SCAN single points without a core hole and with each, in VASP, from a semilocal warm-up, 3 runs (159 to 160 atoms): 1,473 to 2,514 s each on 16 vCPUs (AMD EPYC, Intel Xeon).", "HSE06 single point without a core hole, in VASP, from a semilocal warm-up, 2 runs (159 to 160 atoms): 1,346 to 1,614 s each on 16 vCPUs (Intel Xeon).", "HSE06 single point with a core hole, in VASP, from a semilocal warm-up, 6 runs (159 to 160 atoms): 1,408 to 2,812 s each on 16 vCPUs (AMD EPYC, Intel Xeon).", "PBEsol single points without a core hole and with each, in VASP, from a semilocal warm-up, 3 runs (159 to 160 atoms): 446 to 1,126 s each on 16 vCPUs (AMD EPYC).", "PBEsol single point without a core hole, in VASP, from a semilocal warm-up (160 atoms): 215 s on 16 vCPUs (AMD EPYC)."]}